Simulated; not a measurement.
{"formula": "Cu2NiGeO4", "space_group": "Fmm2", "property": "band gap", "method": {"name": "HSE06, without phonons or spin–orbit coupling", "program": "dft", "known_error": "In our tests on 44 magnetic insulators of 3d metals, HSE06 missed the measured gap, mostly an edge of absorption, by 0.7 eV on average, and was usually too wide."}, "notes": ["The least direct gap is taken within one spin.", "HSE06 can hold up moments and open a false gap in a compound that is really a metal, as many with one d electron or a mixed valence are.", "Coordinates of k are in the reciprocal axes of the conventional cell.", "The remaining notes are on the crystal's structure and ground state.", "r²SCAN binds monovalent Cu in oxides too weakly against divalent Cu and the metal, by about 0.1 eV for each Cu atom in our test against measurement. So it makes Cu₂O unstable against CuO and Cu, though the real one is stable.", "r²SCAN+U can choose the wrong magnetic order, or give one to a crystal that really has none."], "caution": "The crystal's structure or ground state is in some doubt; see the notes after the results.", "values": {"band_gap_eV": 0.55, "gap_type": "indirect", "valence_top_at": "zone-boundary point k = (1, 0, 0)", "conduction_bottom_at": "Γ", "least_direct_gap_eV": 0.59, "least_direct_gap_at": "Γ", "sizes_of_the_largest_moments_within_atomic_spheres_μB": {"Ni": 1.63}}, "structure": {"cell": {"a": 6.141, "b": 6.515, "c": 9.265}, "sites": [["Cu", "8b", 0.25, 0.25, 0], ["Ni", "4a", 0, 0, 0.2225], ["Ge", "4a", 0, 0, 0.7597], ["O", "8c", 0, 0.2193, 0.6481], ["O", "8d", 0.2441, 0, 0.8617]], "relaxed_in": "r²SCAN+U (U = 2.4 eV on Ni)", "starting_structure": "a calculated one from the Alexandria database"}, "ground_state": {"method": "r²SCAN+U", "program": "dft", "energy_above_hull_meV_per_atom": 217, "band_gap_eV": 0.0, "magnetic_order": "ferromagnetic", "kind_of_order_is_decided_in_this_method": false}, "notes_on_the_results": {"notes": ["Both edges belong to the minority spin.", "The structure was relaxed as a metal's, since r²SCAN+U leaves it no gap.", "The remaining notes are on the crystal's structure and ground state.", "Another structure of this formula, one built by analogy with a form of Cu₂NiSnO₄, in space group P2/m, lies 210 meV per atom below the crystal.", "The magnetic order is undecided, since the lowest states are too close to rank with confidence.", "The crystal comes out as a metal with its U, which suits insulators: a U favours moments, and an order of charges or orbitals that would open a gap can be missed."]}, "run_times": {"this_property": ["HSE06 single point with band energies, 3 runs (8 atoms, 189 k-points, spin-polarised): from 42 s (bands at 4 k-points) to 56 s (bands at 11 k-points) on 16 vCPUs (AMD EPYC), summing to 2.4 min.", "PBEsol+U single point, 2 runs (8 atoms, 32 k-points, spin-polarised): 6 to 7 s each on 4 vCPUs (AMD EPYC).", "PBEsol+U search for the lowest filling of the orbitals (8 atoms, 32 k-points, spin-polarised, light settings): 13 s on 4 vCPUs (AMD EPYC).", "Together these used 40 vCPU-minutes."]}}